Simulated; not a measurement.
{"formula": "LaPd2Ag3", "space_group": "P6/mmm", "property": "relaxed structure and formation energy", "method": {"name": "r²SCAN", "program": "dft", "known_error": "On alloys and other crystals with few anions or none in our tests, it missed measured formation enthalpies by 0.05 eV per atom and volumes by 1.5% on average. Its competing phases and elements may have used any of our builds. Put on one zero, their energies agreed within 0.13 meV per atom in nine of ten, but about one magnetic run in fifty ended in another state."}, "notes": ["A learned potential took the relaxation's first steps, and DFT finished it. No distortion of lower symmetry was looked for, except any that an order of spins or orbitals brings, so the crystal may be unstable against one.", "The hull is built from a list of measured and predicted phases of these elements, in the same method. Most of those were relaxed by a learned potential and then loosely by DFT, which in a few left the potential's cell as it was.", "In our tests the cohesive energies of 22 transition metals missed by 0.4 eV per atom on average, and a compound carries its elements' errors in proportion.", "The states at the Fermi level are averaged over about 0.1 eV.", "The formation energy is relative to double hcp La, fcc Pd (ferromagnetic in r²SCAN, unlike the real metal; the moments lower that metal by about 10 meV per Pd atom) and fcc Ag.", "Our list of phases has no other structure of this formula, so none was compared."], "values": {"formation_energy_eV_per_atom": -0.419, "energy_above_hull_meV_per_atom": 14, "cohesive_energy_eV_per_atom": 3.88, "band_gap_eV": 0.0, "states_at_fermi_level_per_eV_per_atom": 0.29, "unenhanced_sommerfeld_coefficient_mJ_per_K2_per_mol_of_atoms": 0.68, "density_g_per_cm3": 9.41, "volume_Å3_per_atom": 19.86, "magnetic_order": "none", "dimensions_of_bonding": 3, "is_polar": false, "nearest_neighbours_Å": {"Ag–Ag": 2.73, "Pd–Ag": 2.8, "La–Pd": 3.15}, "neighbours": {"La": "6 Pd at 3.15 Å and 12 Ag at 3.58 Å", "Pd": "6 Ag at 2.80 Å, 3 La at 3.15 Å and 3 Pd at 3.15 Å", "Ag": "4 Ag at 2.73 Å, 4 Pd at 2.80 Å and 4 La at 3.58 Å [icosahedron]"}, "lowest_mixture_of_other_formulas": [{"formula": "Ag", "share_of_atoms": 0.417}, {"formula": "LaPd3", "space_group": "Pm-3m", "share_of_atoms": 0.333, "formation_energy_eV_per_atom": -0.82, "structure_is_from": "the Materials Project"}, {"formula": "LaPdAg", "space_group": "Pnma", "share_of_atoms": 0.25, "formation_energy_eV_per_atom": -0.636, "structure_is_by_analogy": true}], "energy_above_that_mixture_meV_per_atom": 14}, "structure": {"cell": {"a": 5.455, "c": 4.624}, "sites": [["La", "1a", 0, 0, 0], ["Pd", "2c", "1/3", "2/3", 0], ["Ag", "3g", 0.5, 0, 0.5]], "relaxed_in": "r²SCAN", "before_relaxation": {"source": "a calculated one from the Alexandria database", "space_group": "P6/mmm", "cell": {"a": 5.483, "c": 4.705}, "sites": [["La", "1a", 0, 0, 0], ["Pd", "2c", "1/3", "2/3", 0], ["Ag", "3g", 0.5, 0, 0.5]]}}, "notes_on_the_results": {"notes": ["No lower state came from starting with parallel or opposed spins.", "Its electrons could fill whole bands, but these overlap the next by at least 1.14 eV."]}, "run_times": {"relaxation_and_ground_state": ["The learned potential PET-MAD, first guess at the structure, which DFT may not use (6 atoms): 10 s on 4 vCPUs (AMD EPYC).", "r²SCAN single point, 8 runs: from 7 s (6 atoms, 392 k-points, light settings) to 19 s (12 atoms, 196 k-points, spin-polarised, light settings) on 4 vCPUs (AMD EPYC), summing to 87 s.", "r²SCAN single point, 2 runs (12 atoms, 192 k-points, spin-polarised, light settings): 12 to 13 s each on 16 vCPUs (AMD EPYC).", "r²SCAN relaxation (6 atoms, 392 k-points, 5 steps): 13 s on 4 vCPUs (AMD EPYC).", "r²SCAN relaxation (6 atoms, 891 k-points, 4 steps): 8 s on 16 vCPUs (AMD EPYC).", "r²SCAN single point with band energies (6 atoms, 441 k-points, bands at 152 k-points): 17 s on 4 vCPUs (AMD EPYC).", "Together these used 17 vCPU-minutes."]}}